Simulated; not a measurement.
{"formula": "La8Ir4In", "space_group": "C2/m", "property": "orbital make-up of the electronic states", "method": {"name": "r²SCAN, with Löwdin's projections of the states", "program": "our DFT code", "known_error": "In our tests on 61 crystals, our DFT code and VASP agreed within 0.05 eV on a centre and 1 point on a share nine times in ten, but another choice of orbitals often changes a share by 10 to 60% of itself, and typically moves a centre by 0.1 eV, or by 0.3 for an early metal's d and 0.7 for a metal's p."}, "notes": ["Our DFT code projects the states on free atoms' orbitals, made orthogonal by Löwdin's method, and our own script averages over energy, so counts and shares are approximate.", "A shell's centre is the mean energy of the middle 80% of its filled states, over all its element's atoms, and its marks are the means around their 10% and 90% points. Its count includes its share of the bonds, so a formally empty shell has one too.", "Energies are from the Fermi level, and states are counted down to −12 eV, or −17 for La 5d, In 5s and In 5p. A shell may have gaps between its marks, so its centre is a mean and needn't be a level. Weight in a distant band can pull a mark far out, and the centre too.", "Densities of states are of both spins, and are converged to about 5%, except beside narrow peaks and in dips. Those at the Fermi level are averaged over about 0.1 eV, so beside a steep edge they take in its tail.", "The rest of the states lies in shells that aren't named, such as most elements' outer s, or in no orbital, as between the atoms. Most metals' empty p shells aren't projected on, so their neighbours' counts and shares take in part of that weight.", "The d shell of La is wide enough to take in part of the neighbours' states, so its weight in the filled states and at the Fermi level can be too high.", "The f shell of La is empty in the free atom, so its count is mixed in from other states, and its weight in the filled states and at the Fermi level depends much on the projection.", "These states are calculated without spin–orbit coupling, which would split In 5p and Ir 5d."], "values": {"filled_shells": {"La 5d": {"electrons_per_atom": 2.1, "centre_eV": -2.14, "lower_mark_eV": -3.8, "upper_mark_eV": -0.3}, "La 4f": {"electrons_per_atom": 0.2, "centre_eV": -2.1, "lower_mark_eV": -3.4, "upper_mark_eV": -0.3}, "Ir 5d": {"electrons_per_atom": 8.0, "centre_eV": -2.77, "lower_mark_eV": -3.5, "upper_mark_eV": -2.0}, "In 5s": {"electrons_per_atom": 1.4, "centre_eV": -5.11, "lower_mark_eV": -5.7, "upper_mark_eV": -3.2}, "In 5p": {"electrons_per_atom": 2.2, "centre_eV": -1.04, "lower_mark_eV": -2.6, "upper_mark_eV": -0.2}}, "states_at_the_fermi_level_per_eV_per_atom": 0.8, "mean_states_per_eV_per_atom_in_ranges_from_the_fermi_level": {"−1.5 to 0 eV": 0.62, "−0.3 to 0 eV": 0.75, "0 to 0.3 eV": 0.96, "0 to 1.5 eV": 1.17}, "shares_at_the_fermi_level_percent": {"La 5d": 61, "In 5p": 9, "Ir 5d": 7, "La 4f": 6, "the rest": 16}, "states_at_the_fermi_level_per_eV_per_atom_of_its_element": {"La 5d": 0.79, "La 4f": 0.083, "Ir 5d": 0.17, "In 5s": 0.028, "In 5p": 0.99}}, "structure": {"cell": {"a": 18.594, "b": 4.287, "c": 13.394, "beta": 130.95}, "sites": [["La", "4i", 0.0441, 0, 0.6946], ["La", "4i", 0.3178, 0, 0.3936], ["La", "4i", 0.3171, 0, 0.9559], ["La", "4i", 0.3913, 0, 0.7279], ["Ir", "4i", 0.1692, 0, 0.4539], ["Ir", "4i", 0.3269, 0, 0.1799], ["In", "2a", 0, 0, 0]], "relaxed_in": "r²SCAN", "starting_structure": "a calculated one from the Alexandria database"}, "ground_state": {"method": "r²SCAN", "program": "our DFT code", "energy_above_hull_meV_per_atom": 41, "magnetic_order": "none"}, "notes_on_the_results": {"notes": ["Within 1.5 eV of the Fermi level the density of states, per eV and atom and averaged over about 0.1 eV, is highest (1.53) at +1.30 eV. Within 1.5 eV of the Fermi level it is lowest (0.37) at the lower end of that range."]}, "run_times": {"this_property": ["Our DFT code, r²SCAN single point with density of states (13 atoms, 9×9×9 k-mesh, 16×16×16 k-mesh for the density of states): 14 min on 16 vCPUs (Intel Xeon)."]}}